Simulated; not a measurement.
{"formula": "GaTeF", "space_group": "Pm", "property": "point defect", "of": {"defect": "Si on Ga's site", "site": ["Ga", "1b", 0.1374, 0.5, 0.5249]}, "method": {"name": "r²SCAN+rVV10 supercell at one k-point, searched from several starting structures in PBEsol, corrected for its size, and set against HSE06's band edges", "program": "VASP 6.6.1, with our DFT code for the band edges and the permittivity, and pydefect 0.10.1 for the correction"}, "notes": ["Charges from +1 to −1 were calculated, in a supercell of 48 atoms whose images lie 10.5 Å apart. There, at one mean-value k-point, away from Γ, VASP relaxed twelve defect structures with PBEsol, and then, with r²SCAN+rVV10, the best at each charge that the defect held. A relaxation stops, often at its first step in the second functional, once it is predicted to gain under 4 meV more in the first or 8 meV in the second, and that gain is counted. One that runs out of steps may have up to 50 meV left. The size correction (after Kumagai and Oba) uses a static permittivity of 6.1 to 15.0 by axis. Of two sites it is on the one that is lowest at a charge of +1, by 0.09 eV in PBEsol. Its other charges were started only there, and on another site its levels may differ.", "The remaining notes are on the crystal's structure and ground state.", "The gap in r²SCAN+rVV10 is typically 20 to 30% too narrow, by our tests.", "With spin–orbit coupling a gap in r²SCAN+rVV10 is usually too narrow, so it needn't be nearer the real one than the gap without."], "caution": "Some of these results are doubtful; see the notes after them.", "values": {"host_band_gap_eV": 2.88, "stable_charges": [1, -1], "further_charges_may_be_stable": true, "transition_levels": [{"charges": "+1/-1", "above_valence_band_eV": 2.19, "below_conduction_band_eV": 0.69}], "formation_energy_with_fermi_level_at_valence_band_top_eV": {"+1": 0.66, "-1": 5.05}, "formation_energy_with_fermi_level_in_mid_gap_eV": 2.1, "growth_for_these_energies": {"favours_the_defect": "most", "chemical_potentials_from_elements_at_0_K_eV": {"Si": -2.19, "Ga": -0.67}, "in_equilibrium_with": ["the phases into which the crystal would decompose, in its place", "solid GaF₃ from the Materials Project", "solid Ga₂Te₃ from the Materials Project", "solid SiF₄ from the Materials Project", "solid Ga₇Te₁₀ from the Materials Project"]}}, "structure": {"cell": {"a": 5.238, "b": 4.129, "c": 6.545, "beta": 105.33}, "sites": [["Ga", "1a", 0, 0, 0], ["Ga", "1b", 0.1374, 0.5, 0.5249], ["Te", "1a", 0.8468, 0, 0.3501], ["Te", "1b", 0.2873, 0.5, 0.9383], ["F", "1a", 0.6996, 0, 0.7894], ["F", "1b", 0.4294, 0.5, 0.433]], "relaxed_in": "r²SCAN+rVV10", "starting_structure": "a calculated one from the Alexandria database"}, "ground_state": {"method": "r²SCAN+rVV10", "program": "our DFT code", "energy_above_hull_meV_per_atom": 112, "magnetic_order": "none"}, "notes_on_the_results": {"notes": ["Aligned by the mean electrostatic potential, HSE06's valence-band top lies 0.23 eV below r²SCAN+rVV10's, and its conduction-band bottom 0.24 eV above r²SCAN+rVV10's, whose gap is 2.41 eV with the supercell's settings. These values leave out spin–orbit coupling, which narrows the ground state's gap by 0.24 eV. Unless it is said below, a deep level stays put while those edges move, so its depth changes by that edge's shift.", "The level (+1/−1) is where those two charges cross, but the charge 0 may be stable between them, since the search for a trapped electron found only one that has at most a quarter of its orbital on any one atom, and whose depth this method can't give. Such a carrier can still be a small polaron that one atom shares with its neighbours. By r²SCAN or r²SCAN+rVV10, with the self-interaction taken out, most that we examined had over two thirds of their orbital on seven atoms. The charge of −1 may not be stable at all, since the state at a charge of 0 may lie lower.", "At a charge of +1, it has 1 F at 1.60 Å and 3 Te at 2.56 Å, where Ga had 1 F at 1.79 Å and 3 Te at 2.61 to 2.64 Å. At a charge of −1, it has 1 F at 1.66 Å and 1 Te at 2.75 Å, where Ga had 1 F at 1.79 Å and 3 Te at 2.61 to 2.64 Å (of which 2 Te are now 2.88 to 3.25 Å away), and lies 1.0 Å off the site, and one F atom has moved 1.4 Å off its site.", "These energies put the crystal 112 meV per atom above its competing phases of other formulas, so it is taken as level with them, which narrows the chemical potentials' range or fixes them.", "These further numbers aren't settled. A state at a charge of 0 isn't counted, since a carrier might trap itself more deeply. If it is counted, then by r²SCAN+rVV10's own states, at +1, 0 and −1, the metastable (+1/0) lies 0.68 eV below the conduction-band bottom. At a charge of 0 the search for a trapped electron found one that is bound by 0.79 eV, but only 24% of it lies on its leading atom. The distortion that traps the electron costs 0.54 eV, so that its light would peak at 1.55 eV.", "F₂ is taken as no richer than at 1000 K and 1 bar, and all else is at 0 K. No growth is in equilibrium with so unstable a crystal. Its own atoms' chemical potentials are on average 0.11 eV higher than those that are used, and one element's may be many times that, which would shift the formation energies, but not the levels.", "Only the nearest neighbours are listed, so longer bonds may be left out. HSE06 often makes so wide a gap too narrow, by a few tenths of an eV or, in the widest, by over 2 eV, so levels may lie further from one edge or both than is given, and one just inside the true gap may be missed. The edges' error also passes into the formation energies of charged states, and of those with a shallow or localised carrier.", "The remaining notes are on the crystal's structure and ground state.", "The crystal's relaxation moved far from the starting structure."], "on_the_method": {"known_error": "Twenty donors' levels were 0.15 eV from measured ones on average, but the seven deeper than 0.1 eV were 0.4 off and the worst 1.4; formation energies were 0.5 eV off for Schottky and Frenkel pairs, nearly all in halides, and a like calculation of neutral oxygen vacancies was 0.8 eV off."}}, "run_times": {"this_property": ["Our DFT code, r²SCAN single point, 2 runs (6 atoms): 7 s (72 k-points) and 14 s (280 k-points) on 4 vCPUs (AMD EPYC).", "Our DFT code, r²SCAN single point with band energies, 5 runs (6 atoms): from 7 s (72 k-points, bands at 10 k-points) to 14 s (150 k-points, bands at 4 k-points) on 4 vCPUs, summing to 47 s.", "Our DFT code, HSE06 single point with band energies (6 atoms, 72 k-points, bands at 3 k-points): 42 s on 16 vCPUs (AMD EPYC).", "Our DFT code, r²SCAN DFPT Γ-point phonons, permittivity and Born charges with their ground state (6 atoms, 120 k-points, further k-points of its own for the field's response): 24 s on 16 vCPUs (AMD EPYC).", "pydefect, finite-size charge corrections, 19 runs: 2 to 3 s each on 4 vCPUs, summing to 47 s.", "Its runs, timed or not, include those on the perfect crystal, and any on an element, but not those behind its hull of competing phases."]}}